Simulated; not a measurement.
{"formula": "CuBSe2", "space_group": "I-42d", "property": "point defect", "of": {"defect": "Se on B's site"}, "method": {"name": "r²SCAN supercell at one k-point, searched from several starting structures in PBEsol, corrected for its size, and set against HSE06's band edges", "program": "VASP 6.6.1, with our DFT code for the band edges and the permittivity, and pydefect 0.10.1 for the correction", "known_error": "This sort of defect wasn't checked systematically, but donors' levels deeper than 0.1 eV were 0.4 eV from measured ones on average, and anion vacancies' 0.6 eV; formation energies were 0.5 eV off for Schottky and Frenkel pairs, nearly all in halides, and a like calculation of neutral oxygen vacancies was 0.8 eV off."}, "notes": ["The remaining notes are on the crystal's structure and ground state.", "r²SCAN puts Cu's and Ag's filled d levels too high, so such a compound's gap is typically 0.6 to 1.1 eV too narrow, and can close."], "caution": "Some of these results are doubtful; see the notes after them.", "structure": {"cell": {"a": 5.287, "c": 9.67}, "sites": [["Cu", "4a", 0, 0, 0], ["B", "4b", 0, 0, 0.5], ["Se", "8d", 0.2963, 0.25, 0.125]], "relaxed_in": "r²SCAN", "starting_structure": "a calculated one from the Materials Project"}, "values": {"host_band_gap_eV": 2.39, "stable_charges": [1, 0, -1, -2, -3], "transition_levels": [{"charges": "+1/0", "above_valence_band_eV": 0.47, "below_conduction_band_eV": 1.92}, {"charges": "0/-1", "above_valence_band_eV": 1.1, "below_conduction_band_eV": 1.29}, {"charges": "-1/-2", "above_valence_band_eV": 1.56, "below_conduction_band_eV": 0.83}, {"charges": "-2/-3", "above_valence_band_eV": 2.12, "below_conduction_band_eV": 0.28}], "formation_energy_with_fermi_level_at_valence_band_top_eV": {"+2": 2.64, "+1": 2.04, "0": 2.51, "-1": 3.61, "-2": 5.17, "-3": 7.29}, "formation_energy_with_fermi_level_in_mid_gap_eV": 2.42, "growth_for_these_energies": {"favours_the_defect": "most", "chemical_potentials_from_elements_at_0_K_eV": {"Se": -0.11, "B": -0.37}, "in_equilibrium_with": ["the phases into which the crystal would decompose, in its place", "solid Cu₃BSe₄ from Alexandria", "solid BSe₂ from the Materials Project"]}, "opposite_growth": {"chemical_potentials_from_elements_at_0_K_eV": {"Se": -0.31, "B": -0.16}, "in_equilibrium_with": ["the phases into which the crystal would decompose, in its place", "solid Cu₃BSe₄ from Alexandria", "solid B₇Se₃ from our own calculations"], "adds_to_formation_energy_eV": 0.41}, "unpaired_electrons": {"+1": 0, "0": 1, "-1": 0, "-2": 1, "-3": 0}, "capture_of_a_carrier": {"charge_before": 0, "captures": "electron", "zero_phonon_line_eV": 1.29, "relaxation_energy_eV": 0.15, "mean_phonon_energy_meV": 25, "huang_rhys_factor": null, "classical_barrier_to_nonradiative_capture_eV": 2.12, "emission_peak_if_radiative_eV": 1.14, "emission_width_at_300_K_eV": 0.22}}, "ground_state": {"method": "r²SCAN", "program": "our DFT code", "energy_above_hull_meV_per_atom": 42, "magnetic_order": "none"}, "notes_on_the_results": {"notes": ["Charges from +3 to −3 were calculated, in a supercell of 48 atoms whose images lie 9.7 Å apart. There, at one mean-value k-point, away from Γ, VASP relaxed 28 defect structures with PBEsol, and then, with r²SCAN, the best at each charge that the defect held. A relaxation stops, often at its first step in the second functional, once it is predicted to gain under 4 meV more in the first or 8 meV in the second, and that gain is counted. One that runs out of steps may have up to 50 meV left. The size correction (after Kumagai and Oba) uses a static permittivity of 9.9.", "Aligned by the mean electrostatic potential, HSE06's valence-band top lies 0.58 eV below r²SCAN's, and its conduction-band bottom 0.10 eV above r²SCAN's, whose gap is 1.72 eV with the supercell's settings. Unless it is said below, a deep level stays put while those edges move, so its depth changes by that edge's shift.", "At a charge of +1, it has 3 Se at 2.41 to 2.52 Å and 2 Cu at 2.57 to 2.66 Å, where B had 4 Se at 2.09 Å, and lies 1.3 Å off the site. At a charge of 0, with one unpaired electron and 48% of the atoms' spin on two Se and one Cu, it has 3 Se at 2.47 to 2.51 Å and 2 Cu at 2.68 to 2.88 Å, where B had 4 Se at 2.09 Å, and lies 1.1 Å off the site. At a charge of −1, it has 3 Se at 2.42 to 2.60 Å and 1 Cu at 2.47 Å, where B had 4 Se at 2.09 Å, and lies 1.0 Å off the site, and one Se atom has moved 1.0 Å away from the defect's site. At a charge of −2, with one unpaired electron and 58% of the atoms' spin on two Se and one Cu, it has 2 Se at 2.35 to 2.63 Å and 2 Cu at 2.44 to 2.53 Å, where B had 4 Se at 2.09 Å, and lies 1.3 Å off the site, and one Se atom has moved 1.2 Å away from the defect's site. At a charge of −3, it has 2 Se at 2.36 to 2.65 Å and 2 Cu at 2.43 to 2.46 Å, where B had 4 Se at 2.09 Å, and lies 1.4 Å off the site, and one Se atom has moved 1.3 Å away from the defect's site.", "These energies put the crystal 42 meV per atom above its competing phases of other formulas, so it is taken as level with them, which narrows the chemical potentials' range or fixes them.", "At a charge of 0 the defect can capture an electron from the conduction-band bottom, which frees 1.29 eV. The atoms then move, by 6.2 amu^½ Å in mass-weighted distance, and give 0.15 eV to phonons, so the emission peaks at 1.14 eV. Of that relaxation, 0.02 eV is the correction for the cell's size, mostly for the ions' polarisation beyond it. The motion and its forces are only those within the cell. By the forces that set off that motion, the phonons' mean energy is 25 meV, and so the Huang–Rhys factor is 6.1. That makes the band 0.15 eV wide at half its height in the cold, and 0.22 eV at 300 K. The two states' parabolas cross 2.1 eV up, which is the classical barrier to capture without light. Any error in HSE06's gap passes into these energies. Stiff modes rule the phonons' mean energy, and far softer ones the atoms' motion, so that Huang–Rhys factor can't be trusted. In our tests in GaN, this method's emission peaks were 0.15 to 0.9 eV too low.", "That near the conduction-band bottom, and at so high a charge, (−2/−3) may not lie in the gap at all, given the error of the correction for the cell's size. Not every starting structure settled in the search for a distortion that traps a hole at a charge of −1, so a lower state at a charge of 0 may have been missed.", "With the Fermi level at the valence-band top, the formation energy is 3.77 eV at a charge of +3. By these runs that charge is never stable, and in a larger cell the defect may not keep it.", "At a charge of +2, where it isn't stable, the last carriers may be the band's own, which only so small a cell holds near the defect. The level (+1/0) lies inside r²SCAN's own valence band, and would leave the gap if it moved with that edge to HSE06's. Only the nearest neighbours are listed, so longer bonds may be left out."]}, "run_times": {"this_property": ["Our DFT code, r²SCAN single point (8 atoms, 75 k-points): 4 s on 4 vCPUs (AMD EPYC).", "Our DFT code, HSE06 single point with band energies (8 atoms, 75 k-points, bands at 2 k-points): 17 s on 16 vCPUs (AMD EPYC).", "Our DFT code, r²SCAN single point with band energies (8 atoms, 147 k-points, bands at 4 k-points): 13 s on 4 vCPUs (AMD EPYC).", "Our DFT code, r²SCAN DFPT Γ-point phonons, permittivity and Born charges with their ground state (8 atoms, 5×5×5 k-mesh, 5×5×5 k-mesh for the density and further k-points of its own for the field's response): 31 s on 16 vCPUs (Intel Xeon).", "pydefect, finite-size charge corrections, 33 runs: 2 to 3 s each on 4 vCPUs, summing to 69 s.", "Its runs, timed or not, include those on the perfect crystal, and any on an element, but not those behind its hull of competing phases."]}}